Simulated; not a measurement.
{"formula": "Y6RuPd5", "space_group": "Cmmm", "property": "relaxed structure and formation energy", "method": {"name": "r²SCAN", "program": "dft", "known_error": "On alloys and other crystals with few anions or none in our tests, it missed measured formation enthalpies by 0.05 eV per atom and volumes by 1.5% on average. Its competing phases and elements may have used any of our builds. Put on one zero, their energies agreed within 0.13 meV per atom in nine of ten, but about one magnetic run in fifty ended in another state."}, "notes": ["A learned potential took the relaxation's first steps, and DFT finished it. No distortion of lower symmetry was looked for, except any that an order of spins or orbitals brings, so the crystal may be unstable against one.", "The hull is built from a list of measured and predicted phases of these elements, in the same method. Most of those were relaxed by a learned potential and then loosely by DFT, which in a few left the potential's cell as it was.", "In our tests the cohesive energies of 22 transition metals missed by 0.4 eV per atom on average, and a compound carries its elements' errors in proportion.", "The states at the Fermi level are averaged over about 0.1 eV.", "A label such as Y1 counts that element's sites, in the structure's order.", "The formation energy is relative to hcp Y (ferromagnetic in r²SCAN, unlike the real metal; the moments lower that metal by about 40 meV per Y atom), hcp Ru and fcc Pd (ferromagnetic in r²SCAN, unlike the real metal; the moments lower that metal by about 10 meV per Pd atom).", "Our list of phases has no other structure of this formula, so none was compared."], "structure": {"cell": {"a": 4.933, "b": 14.767, "c": 6.943}, "sites": [["Y", "4k", 0, 0, 0.2444], ["Y", "8n", 0, 0.3362, 0.2469], ["Ru", "2b", 0.5, 0, 0], ["Pd", "2c", 0.5, 0, 0.5], ["Pd", "4i", 0, 0.1665, 0], ["Pd", "4j", 0, 0.1681, 0.5]], "relaxed_in": "r²SCAN", "before_relaxation": {"source": "a calculated one from the Alexandria database", "space_group": "Cmmm", "cell": {"a": 4.972, "b": 14.881, "c": 6.956}, "sites": [["Y", "4k", 0, 0, 0.2442], ["Y", "8n", 0, 0.3368, 0.2467], ["Ru", "2b", 0.5, 0, 0], ["Pd", "2c", 0.5, 0, 0.5], ["Pd", "4i", 0, 0.1674, 0], ["Pd", "4j", 0, 0.1681, 0.5]]}}, "values": {"formation_energy_eV_per_atom": -0.804, "energy_above_hull_meV_per_atom": 32, "cohesive_energy_eV_per_atom": 5.1, "band_gap_eV": 0.0, "states_at_fermi_level_per_eV_per_atom": 0.54, "unenhanced_sommerfeld_coefficient_mJ_per_K2_per_mol_of_atoms": 1.28, "density_g_per_cm3": 7.66, "volume_Å3_per_atom": 21.07, "magnetic_order": "none", "dimensions_of_bonding": 3, "is_polar": false, "nearest_neighbours_Å": {"Y–Ru": 2.96, "Y–Pd": 2.99}, "neighbours": {"Y1": "6 Pd (2 at 2.99, 2 at 3.04 and 2 at 3.05 Å), 2 Ru at 2.99 Å and 6 Y (1 at 3.39, 4 at 3.45 and 1 at 3.55 Å)", "Y2": "1 Ru at 2.96 Å, 7 Pd at 2.99 to 3.04 Å and 6 Y at 3.43 to 3.55 Å", "Ru": "8 Y (4 at 2.96 and 4 at 2.99 Å) and 6 Pd (2 at 3.47 and 4 at 3.48 Å)", "Pd1": "8 Y (4 at 2.99 and 4 at 3.04 Å), 2 Ru at 3.47 Å and 4 Pd at 3.50 Å", "Pd2": "8 Y (2 at 2.99, 4 at 3.00 and 2 at 3.04 Å), 4 Pd (2 at 3.47 and 2 at 3.49 Å) and 2 Ru at 3.48 Å", "Pd3": "8 Y (4 at 3.03, 2 at 3.04 and 2 at 3.05 Å) and 6 Pd (2 at 3.45, 2 at 3.47 and 2 at 3.50 Å)"}, "lowest_mixture_of_other_formulas": [{"formula": "YPd", "space_group": "Cmcm", "share_of_atoms": 0.667, "formation_energy_eV_per_atom": -0.921, "structure_is_from": "the Materials Project"}, {"formula": "Y2RuPd", "space_group": "P4/mmm", "share_of_atoms": 0.333, "formation_energy_eV_per_atom": -0.666, "structure_is_from": "OQMD"}], "energy_above_that_mixture_meV_per_atom": 32}, "notes_on_the_results": {"notes": ["No lower state came from starting with parallel or opposed spins."]}, "run_times": {"relaxation_and_ground_state": ["The learned potential PET-MAD, first guess at the structure, which DFT may not use (12 atoms): 11 s on 4 vCPUs (AMD EPYC).", "r²SCAN single point, 7 runs (12 atoms): from 10 s (144 k-points, light settings) to 46 s (48 k-points, spin-polarised) on 4 vCPUs, summing to 2.5 min.", "r²SCAN single point, 5 runs: from 7 s (12 atoms, 360 k-points) to 44 s (24 atoms, 72 k-points, spin-polarised, light settings) on 16 vCPUs, summing to 1.9 min.", "r²SCAN relaxation, 2 runs (12 atoms): 9 s (144 k-points, 5 steps) and 10 s (360 k-points, 4 steps) on 16 vCPUs (AMD EPYC).", "r²SCAN single point with band energies (12 atoms, 200 k-points, bands at 190 k-points): 12 s on 16 vCPUs (AMD EPYC).", "Together these used 49 vCPU-minutes."]}}